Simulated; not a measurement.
{"formula": "BiSbTe3", "space_group": "P2/m", "property": "a dopant's or impurity's charge states, levels and formation energy", "of": {"defect": "interstitial As"}, "series": ["Guests between the atoms in BiSbTe3 (P2/m)", "As between the atoms in different crystals"], "results": {"r²SCAN+rVV10": {"method": {"name": "r²SCAN+rVV10 supercell at one k-point, searched from several starting structures in PBEsol, corrected for its size, and set against HSE06's band edges, with the energies of the states that are stable or nearly so from a larger supercell of 100 atoms at four k-points", "program": "VASP 6.6.1 for the supercells and the alignment of the band edges, and our DFT code for the host's permittivities, gap in HSE06 and competing phases, with our own scripts for the search, the relaxations and the size correction", "known_error": "As it's run here, against 10 measured levels of interstitials (all in Si or Ge), this method was 0.08 eV off on average, or 7% of the gap (18% at worst), where guessing mid-gap is 27% off. Any that it didn't find in the gap (2) count as at its edge. That passed our mark. For impurities of all sorts it missed our pass mark in Ge, since it lacked over a fifth of the levels and it often mistook the change from one guest to another: 29 levels were 24% of the gap off on average, and mostly too high. The tests of the method as it's run here weren't blind: the calculation, and our rules for which values count, were refined after results on those cases had been seen, though nothing was fitted to them. Formation energies were checked only for 8 interstitial 3d metals in Si, and were 0.43 eV (16%) from measured ones on average, and mostly too low.", "formation_energies": "They are VASP's, all lowered by 0.03 eV, which is our DFT code's difference from it on single points at a charge of +3, each with its own elements. That is because VASP's PAW files here are lighter."}, "values": {"host_band_gap_in_HSE06_eV": 0.6, "stable_charges": [3, -1], "further_charges_may_be_stable": true, "transition_levels": [{"charges": "+3/-1", "above_valence_band_eV": 0.32, "below_conduction_band_eV": 0.29}], "formation_energy_with_fermi_level_at_valence_band_top_eV": {"+3": 0.89, "+2": 1.4, "+1": 1.58, "0": 1.9, "-1": 2.16}, "formation_energy_with_fermi_level_in_mid_gap_eV": 1.8, "growth_for_these_energies": {"favours_the_defect": "most", "chemical_potentials_from_elements_at_0_K_eV": {"As": 0.0}, "in_equilibrium_with": ["elemental As"]}, "capture_of_a_carrier": {"check_of_the_relaxation_energy": {"method": "r²SCAN+rVV10 in VASP, on its own structures, corrected for each cell's size", "in_the_first_supercell_at_one_k_point_eV": 0.38, "in_100_atoms_with_four_k_points_eV": 0.42}, "charge_before": 0, "captures": "electron", "zero_phonon_line_eV": 0.35, "relaxation_energy_eV": 0.38, "mean_phonon_energy_meV": null, "huang_rhys_factor": null, "classical_barrier_to_nonradiative_capture_eV": null, "emission_peak_if_radiative_eV": null, "emission_width_at_300_K_eV": null}}, "bader_charges": {"method": "Bader's partition of r²SCAN+rVV10's density in our DFT code, on VASP's structures and spins, in units of e. They are usually much smaller than formal charges.", "by_the_cell's_charge": {"+3": {"guest": 0.21, "nearest_neighbours": [{"element": "Te", "count": 6, "mean_charge": -0.32, "in_the_perfect_crystal": -0.4}]}, "−1": {"guest": -0.32, "nearest_neighbours": [{"element": "Bi", "count": 1, "mean_charge": 0.73, "in_the_perfect_crystal": 0.77}, {"element": "Sb", "count": 1, "mean_charge": 0.53, "in_the_perfect_crystal": 0.6}, {"element": "Te", "count": 1, "mean_charge": -0.23, "in_the_perfect_crystal": -0.37}]}}}, "second_code": {"method": "Our DFT code repeated the stable states in r²SCAN+rVV10 as single points on VASP's structures and spins, with its own PAW files and its own energies of the elements. It then searched each for a lower electronic state, with the spin free and the atoms held. The structures, the band edges, any change in a larger supercell and any hydrogen-like estimate are taken from the first calculation, so those aren't checked.", "levels_above_valence_band": {"(+3/−1)": {"VASP_eV": 0.32, "dft_eV": 0.32, "difference_as_percent_of_the_gap": 0.5}}, "formation_energy_from_the_elements_in_mid_gap": {"VASP_eV": 1.83, "dft_eV": 1.8, "difference_as_percent": -1.4}, "search_by_charge": {"+3": "It found no state more than 0.05 eV lower.", "−1": "It found no state more than 0.05 eV lower."}}}, "HSE06": {"method": {"name": "HSE06 supercell at one k-point, with the atoms relaxed from where r²SCAN+rVV10 left them after a search in PBEsol, and also from where the other hybrid did, and corrected for its size, with r²SCAN+rVV10's changes of energy in a larger supercell of 100 atoms at four k-points", "program": "Our DFT code, after the semilocal runs in VASP 6.6.1, with our own scripts for the search, the relaxations and the size correction", "known_error": "As it's run here, against 9 measured levels of interstitials (all in Si or Ge), this method was 0.13 eV off on average, or 12% of the gap (28% at worst), where guessing mid-gap is 26% off. Any that it didn't find in the gap (2) count as at its edge. That missed our pass mark, since it lacked over a fifth of the levels. It gave no value for 1 more. For impurities of all sorts it missed our pass mark in Ge, since it lacked over a fifth of the levels and it often mistook the change from one guest to another: 30 levels were 24% of the gap off on average, and mostly too high. The tests of the method as it's run here weren't blind: the calculation, and our rules for which values count, were refined after results on those cases had been seen, though nothing was fitted to them."}, "values": {"host_band_gap_eV": 0.63, "stable_charges": [3, -1], "further_charges_may_be_stable": true, "transition_levels": [{"charges": "+3/-1", "above_valence_band_eV": 0.34, "below_conduction_band_eV": 0.3}]}}, "DD-RSH-CAM": {"method": {"name": "DD-RSH-CAM supercell at one k-point, with the atoms relaxed from where r²SCAN+rVV10 left them after a search in PBEsol, and also from where the other hybrid did, and corrected for its size, with r²SCAN+rVV10's changes of energy in a larger supercell of 100 atoms at four k-points", "program": "Our DFT code, after the semilocal runs in VASP 6.6.1, with our own scripts for the search, the relaxations and the size correction", "known_error": "As it's run here, against 9 measured levels of interstitials (all in Si or Ge), this method was 0.23 eV off on average, or 20% of the gap (54% at worst), and mostly too high, where guessing mid-gap is 26% off. Any that it didn't find in the gap (2) count as at its edge. That missed our pass mark, since it lacked over a fifth of the levels. It gave no value for 1 more. For impurities of all sorts it missed our pass mark in Ge, since it lacked over a fifth of the levels and it often mistook the change from one guest to another: 30 levels were 23% of the gap off on average, and mostly too high. The tests of the method as it's run here weren't blind: the calculation, and our rules for which values count, were refined after results on those cases had been seen, though nothing was fitted to them."}, "values": {"host_band_gap_eV": 0.47, "stable_charges": [3, -1], "further_charges_may_be_stable": true, "transition_levels": [{"charges": "+3/-1", "above_valence_band_eV": 0.22, "below_conduction_band_eV": 0.25}]}}}, "formation_energy_from_the_elements_in_mid_gap": {"about": "The guest comes from its element at 0 K, and any atom that it replaces returns to its own, so no compound limits their chemical potentials. The Fermi level is in the middle of HSE06's gap, and each method has its own lowest charge there. The elements have r²SCAN's structures and magnetic orders in each method, but for weak moments and moves worth under 0.05 eV, and any change that r²SCAN found in a larger supercell is added in each. Unless it's noted otherwise, the r²SCAN and rev-vdW-DF2 values are VASP's, shifted by our DFT code's difference from it on single points in r²SCAN. The HSE06 value comes from the same code and supercells as its levels, with no dispersion forces. The rev-vdW-DF2 value comes from single points in VASP on r²SCAN's structures and spins, at each charge within 0.5 eV of the lowest in r²SCAN. HSE06's and rev-vdW-DF2's formation energies haven't been checked against measurements.", "r²SCAN+rVV10": {"program": "VASP, shifted towards our DFT code", "charge": 3, "energy_eV": 1.8}, "HSE06": {"program": "our DFT code", "charge": 3, "energy_eV": 1.75, "by_charge_with_fermi_level_at_valence_band_top_eV": {"+3": 0.8, "−1": 2.15}}, "rev-vdW-DF2": {"program": "VASP, shifted towards our DFT code", "charge": 3, "energy_eV": 1.61}, "agreement": {"on_the_sign": "they agree", "spread_eV": 0.19, "spread_as_percent_of_the_mean_size": 11}}, "explaining_quantities": {"about": "These are for the first supercell, and the charges that came out stable, except those whose energy is only an estimate. Each functional relaxes from the last one's structure, and stops once it's predicted to gain under 8 meV more (16 in r²SCAN, after its first step), so distances may be a few hundredths of an Å off its own minimum, or still the last one's. One k-point can split bonds that should be equal, by as much as 6% for a soft centre in a narrow gap, and so a splitting of that size doesn't show a real distortion. A guest's move off its site may be false too. Orbitals are Kohn–Sham ones at the supercell's one k-point, which misses the band edges, and count from that functional's own valence-band top with no correction for the cell's charge, so they aren't transition levels. The nearest atoms needn't all be bonded.", "host_band_edges_on_r²SCAN+rVV10's_structure_with_the_mean_potentials_aligned": {"r²SCAN+rVV10": {"valence_band_top_eV": 0.0, "conduction_band_bottom_eV": 0.44}, "HSE06": {"valence_band_top_eV": -0.16, "conduction_band_bottom_eV": 0.44}}, "host_static_permittivity_in_r²SCAN_principal_values": [27.1, 157.0, 159.9], "r²SCAN+rVV10": {"moments_and_shares": "within VASP's atomic spheres", "by_charge": {"+3": {"nearest_atoms_Å": {"Te": [2.77, 2.8, 2.89, 3.01, 3.02, 3.06]}, "largest_move_of_a_host_atom_Å": 0.38, "the_cell's_moment_μB": 0, "highest_filled_orbital": {"eV": -0.27, "percent_on_the_guest": 1}, "lowest_empty_orbital": {"eV": 0.49, "percent_on_the_guest": 14}}, "-1": {"nearest_atoms_Å": {"Te": [2.58, 3.22], "Sb": [2.67], "Bi": [2.82]}, "largest_move_of_a_host_atom_Å": 1.27, "the_cell's_moment_μB": 0, "highest_filled_orbital": {"eV": -0.01, "percent_on_the_guest": 10}, "lowest_empty_orbital": {"eV": 0.65, "percent_on_the_guest": 1}}}}, "HSE06": {"moments_and_shares": "Hirshfeld's and Voronoi's, in our DFT code", "by_charge": {"+3": {"nearest_atoms_Å": {"Te": [2.66, 2.67, 2.71, 3.24, 3.27, 3.28]}, "largest_move_of_a_host_atom_Å": 0.37, "the_cell's_moment_μB": 0, "highest_filled_orbital": {"eV": -0.26, "percent_on_the_guest": 1}, "lowest_empty_orbital": {"eV": 0.94, "percent_on_the_guest": 7}}, "-1": {"nearest_atoms_Å": {"Te": [2.57, 3.26], "Sb": [2.65], "Bi": [2.8]}, "largest_move_of_a_host_atom_Å": 1.3, "the_cell's_moment_μB": 0, "highest_filled_orbital": {"eV": -0.01, "percent_on_the_guest": 11}, "lowest_empty_orbital": {"eV": 0.94, "percent_on_the_guest": 1}}}}, "DD-RSH-CAM": {"moments_and_shares": "Hirshfeld's and Voronoi's, in our DFT code", "by_charge": {"+3": {"nearest_atoms_Å": {"Te": [2.76, 2.78, 2.87, 3.01, 3.01, 3.06]}, "largest_move_of_a_host_atom_Å": 0.38, "the_cell's_moment_μB": 0, "highest_filled_orbital": {"eV": -0.28, "percent_on_the_guest": 2}, "lowest_empty_orbital": {"eV": 0.62, "percent_on_the_guest": 12}}, "-1": {"nearest_atoms_Å": {"Te": [2.58, 3.23], "Sb": [2.67], "Bi": [2.82]}, "largest_move_of_a_host_atom_Å": 1.28, "the_cell's_moment_μB": 0, "highest_filled_orbital": {"eV": -0.03, "percent_on_the_guest": 11}, "lowest_empty_orbital": {"eV": 0.75, "percent_on_the_guest": 2}}}}}, "structure": {"host": {"relaxed_in": "r²SCAN+rVV10", "relaxed_by": "our DFT code", "cell": {"a": 7.526, "b": 4.339, "c": 10.692, "beta": 103.61}, "sites": [["Bi", "2m", 0.3967, 0, 0.1951], ["Sb", "2n", 0.1013, 0.5, 0.8084], ["Te", "1a", 0, 0, 0], ["Te", "1e", 0.5, 0.5, 0], ["Te", "2m", 0.2064, 0, 0.646], ["Te", "2n", 0.2771, 0.5, 0.3604]], "starting_structure": "an ordered model of a disordered alloy, made by putting other elements into a structure from the Materials Project or the Crystallography Open Database and relaxing it with the learned potential PET-OMat"}, "defect_in_r²SCAN+rVV10": {"supercell_vectors_Å": [[-7.526, 8.678, 0.004], [5.016, 4.339, 10.388], [2.51, 8.678, -10.393]], "the_16_nearest_atoms_from_the_guest_by_charge_Å": {"+3": [["Te", -1.36, -1.91, -1.47], ["Te", 1.3, -1.88, 1.62], ["Te", 2.42, 0.12, -1.57], ["Te", -1.32, 2.25, -1.5], ["Te", -2.5, 0.24, 1.67], ["Te", 1.33, 2.3, 1.53], ["Bi", -0.05, 0.14, -3.49], ["Bi", 0.01, 0.27, 3.53], ["Te", 2.65, -4.17, -1.44], ["Te", -2.66, -4.13, 1.53], ["Bi", 0.1, -4.13, -3.08], ["Te", 4.92, 0.2, 1.56], ["Te", -4.97, 0.21, -1.45], ["Bi", -0.13, -4.16, 3.2], ["Sb", 3.82, -2.04, -3.22], ["Sb", -3.79, -1.98, 3.3]], "-1": [["Te", -0.65, -2.46, -0.41], ["Sb", -1.66, 1.0, 1.83], ["Bi", 2.04, -1.07, 1.62], ["Te", -0.53, 3.17, 0.12], ["Te", 0.9, 0.88, -3.01], ["Te", 3.58, 0.94, 0.0], ["Te", 0.85, 0.92, 3.82], ["Bi", 2.13, 3.06, 1.71], ["Te", -4.05, 0.88, 0.0], ["Te", -2.88, -1.35, -2.88], ["Sb", -1.78, -3.68, 1.87], ["Te", 0.94, -3.52, -3.04], ["Te", 3.37, -3.4, 0.0], ["Te", -2.85, -1.31, 3.72], ["Sb", -1.66, 0.88, -4.59], ["Te", 0.84, -3.4, 3.66]]}}}, "notes": {"on all the methods": ["Charges from +3 to −3 were calculated, in a supercell of 50 atoms whose images lie 11.5 Å apart. There, at one mean-value k-point, away from Γ, VASP relaxed 207 defect structures with PBEsol, and then, with r²SCAN+rVV10, the best at each charge that the defect held. A relaxation stops, often at its first step in the second functional, once it is predicted to gain under 4 meV more in the first or 8 meV in the second (16 after its first step), and that gain is counted. One that runs out of steps may have up to 50 meV left. The size correction (after Kumagai and Oba) uses a static permittivity of 27 to 160 by axis. Across a direct gap of only 0.47 eV that permittivity may be too large, and so the correction too small. It may also be unconverged. Of the structures in PBEsol, 120 began from random places, at charges of +3, +2, +1, 0 and −1. An earlier best structure at each such charge was also relaxed further in PBEsol, towards a tolerance of 0.2 meV. Where PBEsol left other forms near the best there, the lowest few were relaxed in r²SCAN+rVV10 too. Last, seven in PBEsol began from the best structure of a nearby charge. That stage, with its finds carried to nearby charges, lowered the first supercell's own state by 0.15 eV at +2. Since the first supercell's size can decide between close structures, five more of them, at charges of +3 and −1, were relaxed in r²SCAN+rVV10 in a larger one too. No clearly lower state came of that.", "Only its likeliest places and some random ones were calculated, so a lower one may have been missed.", "A guest that takes a host atom's site, and leaves that atom between the others, can count as this defect too, but the search often misses such forms. The values aren't compared with those of the two as separate defects, which may cost less.", "Only the nearest neighbours are listed, so longer bonds may be left out.", "Every value leaves out spin–orbit coupling, which in r²SCAN+rVV10 narrows the host's gap by 0.35 eV (78%).", "The host was relaxed with its symmetry kept. On a coarser k-mesh that both codes took, VASP's gap with the supercell's PAW files differs from our DFT code's in HSE06 by −0.069 eV (−11.4%), and in DD-RSH-CAM by −0.055 eV (−11.9%). The conduction-band bottom is set by our DFT code's gap, so depths below it from VASP's cells would change by as much against VASP's own.", "DD-RSH-CAM's share of exact exchange comes from the electronic permittivity in r²SCAN, and wasn't made self-consistent. Fitted to the screening in the random-phase approximation on r²SCAN's bands, its inverse range is 1.17 Å⁻¹.", "Spin–orbit coupling closes the host's gap in r²SCAN, or nearly does, and may invert its bands, so that gap's change may understate how far the edges move.", "The search can still miss a lower structure. In 91 settled defects of a random sample, twelve further random starting structures at each charge that they held lowered the least energy at some Fermi level by over 0.1 eV in 11, in r²SCAN's first supercell. The median of those falls was 0.4 eV (17% of the gap), and the largest 1.9 eV. Counting unstable charges too, 27 of 424 states fell by over 0.1 eV. This record's search had one more round than was tested there, and how often that still misses a structure wasn't measured.", "At a charge of +2, the search's last stage replaced its earlier state, for a gain of under 0.5 eV. That earlier state could still be the lower in a larger supercell or a hybrid.", "To scale any error here, 0.1 eV is 17% of this crystal's gap in HSE06. The tests and other runs of ours that the methods' notes cite mostly used earlier builds of the programs."], "on r²SCAN+rVV10": ["Aligned by the mean electrostatic potential, HSE06's valence-band top lies 0.16 eV below r²SCAN+rVV10's, and its conduction-band bottom 0.01 eV above r²SCAN+rVV10's, whose gap is 0.44 eV with the supercell's settings. Unless it is said below, a deep level stays put while those edges move, so its depth changes by that edge's shift.", "With r²SCAN+rVV10, VASP also relaxed the states that are stable or nearly so in a larger supercell, of 100 atoms whose images lie 15.1 Å apart, and corrected them likewise. That changed their energies by +0.17 eV at +3, +0.27 eV at +2, +0.23 eV at +1, +0.16 eV at 0 and +0.19 eV at −1. In that cell they and the perfect crystal were last relaxed with four k-points in place of one, which by itself changed their energies by up to 0.08 eV. The results include those changes, while the structures and the relaxation that follows a capture are the first cell's. Any other charge takes the change of the nearest one that was repeated. Counting from the valence-band top, the first cell alone gave (+3/−1) at 0.31 eV. A still larger cell might move the formation energy by up to as much again, either way.", "The level (+3/−1) takes more than one electron at once (negative U), and there the charge +2 lies 0.19 eV higher, +1 lies 0.06 eV higher and 0 lies 0.06 eV higher.", "At a charge of −1, it has 1 Te at 2.58 Å, 1 Sb at 2.67 Å and 1 Bi at 2.82 Å, and one Te atom has moved 1.3 Å away from it, and two Te have formed a bond of 3.25 Å. At a charge of +3, it has 6 Te at 2.77 to 3.06 Å.", "At a charge of +1 it or the atoms near it can rearrange, but the best such structure that was found misses being stable by 0.06 eV where it comes nearest: it has 4 Te at 2.63 to 3.18 Å and 1 Sb at 2.73 Å, and one Te atom has moved 0.7 Å away from it.", "At a charge of 0 the defect can capture an electron from the conduction-band bottom, which frees 0.35 eV. The atoms then move, by 17.2 amu^½ Å in mass-weighted distance, and give 0.38 eV to phonons, which is more than that, so it gives off no light. Of that relaxation, 0.03 eV is the correction for the cell's size, mostly for the ions' polarisation beyond it. The motion and its forces are only those within the cell. Any error in HSE06's gap passes into these energies. So this capture's relaxation probably includes a step from one well to another, which one pair of parabolas doesn't describe, and no phonon energy, Huang–Rhys factor, barrier or width is given. This capture is at the level (0/−1), 0.26 eV above the valence-band top and 0.35 eV below the conduction-band bottom. That isn't among the levels above, since the state at a charge of 0 misses being stable by 0.06 eV where it comes nearest. In that state, with one unpaired electron and 34% of the atoms' spin on one As, it has 4 Te at 2.59 to 3.13 Å and 1 Sb at 2.71 Å, and one Te atom has moved 0.8 Å away from it. With the atoms held, the captured electron's level lies near its band as the supercell's own run has that, which needn't be at the edge from which these energies count. So it may be mixed with that band's states, which would weaken the forces, and the phonons' energy, the Huang–Rhys factor and any emission's width aren't settled. In our tests of an earlier version of this method in GaN, emission peaks were 0.15 to 0.9 eV too low, or 4 to 26% of its gap.", "The search stops at a charge of +3, though the defect may have more electrons to lose. So a level may be missing, and the formation energy too high where the Fermi level is low.", "The chemical potentials rest on energies at 0 K in r²SCAN+rVV10, by our DFT code, of the elements, the host and any competing phases, each relaxed within its symmetry and searched for lower magnetic states in small cells. Those phases were picked from lists of known and predicted crystals by earlier calculations and learned potentials' estimates, so one may have been missed. Unmeasured cells that seem to be only the host with a little of the guest weren't counted."], "on HSE06": ["Our DFT code then relaxed the perfect cell and seven of the defect's structures in HSE06, on the same lattice but without dispersion forces. The perfect cell's atoms moved by up to 0.05 Å, which gained 0.05 eV, and the defect's structures were given the same moves beforehand. The valence-band top and the gap of 0.63 eV are HSE06's by our DFT code for the crystal's own cell, whose atoms were relaxed likewise, but on a k-mesh and with its symmetry kept. That widened the gap by 0.03 eV.", "At each structure's end our DFT code searched for a lower electronic state, with the net spin free. The atoms were held in that search, so it can miss a state that is lower only once they have moved. For the states that count it found none more than 0.03 eV lower.", "At a charge of +3 the defect was also relaxed from the structure and spin that it has in DD-RSH-CAM, which gave no clearly lower state that it holds tightly.", "With r²SCAN+rVV10, VASP also relaxed the states that are stable or nearly so in a larger supercell, of 100 atoms whose images lie 15.1 Å apart, and corrected them likewise. That changed their energies by +0.17 eV at +3, +0.27 eV at +2, +0.23 eV at +1, +0.16 eV at 0 and +0.19 eV at −1. In that cell they and the perfect crystal were last relaxed with four k-points in place of one, which by itself changed their energies by up to 0.08 eV. HSE06 wasn't run in that cell, and its energies at those charges are given the same changes. Any other charge takes the change of the nearest one that was repeated.", "As the Fermi level rises through the gap, the defect's charge goes from +3 to −1. (+3/−1) lies 0.34 eV above the valence-band top and 0.30 eV below the conduction-band bottom. It takes more than one electron at once (negative U), and there the charge +2 lies 0.25 eV higher, +1 lies 0.08 eV higher and 0 lies 0.11 eV higher.", "Counting from the valence-band top, the study from r²SCAN+rVV10's energies, in HSE06's gap of 0.60 eV on r²SCAN's structure, has (+3/−1) at 0.32 eV.", "At a charge of −1, it has 1 Te at 2.57 Å, 1 Sb at 2.65 Å and 1 Bi at 2.80 Å, and one Te atom has moved 1.3 Å away from it, and two Te have formed a bond of 3.25 Å. At a charge of +3, it has 3 Te at 2.66 to 2.71 Å.", "At a charge of +1 it can rearrange, but the best such structure that was found misses being stable by 0.08 eV where it comes nearest: it has 2 Te at 2.61 to 2.73 Å and 1 Sb at 2.70 Å, and one Te atom has moved 0.7 Å away from it.", "The defect's own relaxation in HSE06 gained 0.14 eV at +3, 0.03 eV at +2, 0.04 eV at +1, 0.04 eV at 0, 0.03 eV at −1 and 0.04 eV at −3.", "The following capture's numbers are only for information, and aren't settled, since one of its two states isn't counted as stable. At a charge of 0 the defect can capture an electron from the conduction-band bottom, which frees 0.41 eV. The atoms then move, by 17.3 amu^½ Å in mass-weighted distance, and give 0.43 eV to phonons, which is more than that, so it gives off no light. Of that relaxation, 0.04 eV is the correction for the cell's size, mostly for the ions' polarisation beyond it. The motion and its forces are only those within the cell. Any error in HSE06's gap passes into these energies. So this capture's relaxation probably includes a step from one well to another, which one pair of parabolas doesn't describe, and no phonon energy, Huang–Rhys factor, barrier or width is given. This capture is at the level (0/−1), 0.23 eV above the valence-band top and 0.41 eV below the conduction-band bottom. That isn't among the levels above, since the state at a charge of 0 misses being stable by 0.11 eV where it comes nearest. In that state, with one unpaired electron and 37% of the atoms' spin on one As, it has 2 Te at 2.56 to 3.10 Å and 1 Sb at 2.68 Å, and one Te atom has moved 0.9 Å away from it.", "The search stops at a charge of +3, though the defect may have more electrons to lose. So a level may be missing where the Fermi level is low."], "on DD-RSH-CAM": ["Our DFT code then relaxed the perfect cell and seven of the defect's structures in DD-RSH-CAM, on the same lattice but without dispersion forces. The perfect cell's atoms moved by up to 0.02 Å, which gained 0.00 eV, and the defect's structures were given the same moves beforehand. The valence-band top and the gap of 0.47 eV are DD-RSH-CAM's by our DFT code for the crystal's own cell, whose atoms were relaxed likewise, but on a k-mesh and with its symmetry kept. That widened the gap by 0.01 eV. DD-RSH-CAM's share of exact exchange falls from 100% at short range to 3% at long range, which is the inverse of the crystal's electronic permittivity, and is half way between at 0.4 Å.", "At each structure's end our DFT code searched for a lower electronic state, with the net spin free. The atoms were held in that search, so it can miss a state that is lower only once they have moved. For the states that count it found none more than 0.03 eV lower.", "At a charge of +3 the defect was also relaxed from the structure and spin that it has in HSE06, which gave no clearly lower state that it holds tightly.", "With r²SCAN+rVV10, VASP also relaxed the states that are stable or nearly so in a larger supercell, of 100 atoms whose images lie 15.1 Å apart, and corrected them likewise. That changed their energies by +0.17 eV at +3, +0.27 eV at +2, +0.23 eV at +1, +0.16 eV at 0 and +0.19 eV at −1. In that cell they and the perfect crystal were last relaxed with four k-points in place of one, which by itself changed their energies by up to 0.08 eV. DD-RSH-CAM wasn't run in that cell, and its energies at those charges are given the same changes. Any other charge takes the change of the nearest one that was repeated.", "As the Fermi level rises through the gap, the defect's charge goes from +3 to −1. (+3/−1) lies 0.22 eV above the valence-band top and 0.25 eV below the conduction-band bottom. It takes more than one electron at once (negative U), and there the charge +2 lies 0.18 eV higher, +1 lies 0.04 eV higher and 0 lies 0.07 eV higher.", "Counting from the valence-band top, the study from r²SCAN+rVV10's energies, in HSE06's gap of 0.6 eV, has (+3/−1) at 0.32 eV. That puts (+3/−1) 0.29 eV below HSE06's conduction-band bottom.", "At a charge of −1, it has 1 Te at 2.58 Å, 1 Sb at 2.67 Å and 1 Bi at 2.82 Å, and one Te atom has moved 1.3 Å away from it, and two Te have formed a bond of 3.23 Å. At a charge of +3, it has 6 Te at 2.76 to 3.06 Å.", "At a charge of +1 it can rearrange, but the best such structure that was found misses being stable by 0.04 eV where it comes nearest: it has 4 Te at 2.63 to 3.17 Å and 1 Sb at 2.72 Å, and one Te atom has moved 0.8 Å away from it.", "The defect's own relaxation in DD-RSH-CAM gained 0.02 eV at +3, 0.01 eV at +2, 0.01 eV at +1, 0.01 eV at 0, 0.01 eV at −1 and 0.01 eV at −3.", "The following capture's numbers are only for information, and aren't settled, since one of its two states isn't counted as stable. At a charge of 0 the defect can capture an electron from the conduction-band bottom, which frees 0.32 eV. The atoms then move, by 17.1 amu^½ Å in mass-weighted distance, and give 0.37 eV to phonons, which is more than that, so it gives off no light. Of that relaxation, 0.03 eV is the correction for the cell's size, mostly for the ions' polarisation beyond it. The motion and its forces are only those within the cell. Any error in DD-RSH-CAM's gap passes into these energies. So this capture's relaxation probably includes a step from one well to another, which one pair of parabolas doesn't describe, and no phonon energy, Huang–Rhys factor, barrier or width is given. This capture is at the level (0/−1), 0.15 eV above the valence-band top and 0.32 eV below the conduction-band bottom. That isn't among the levels above, since the state at a charge of 0 misses being stable by 0.07 eV where it comes nearest. In that state, with one unpaired electron and 32% of the atoms' spin on one As, it has 4 Te at 2.59 to 3.13 Å and 1 Sb at 2.71 Å, and one Te atom has moved 0.9 Å away from it.", "That near the valence-band top, and at so high a charge, (+3/−1) may not lie in the gap at all, given the error of the correction for the cell's size. The search stops at a charge of +3, though the defect may have more electrons to lose. So a level may be missing where the Fermi level is low."]}, "run_times": ["HSE06 single point, with a search for lower states, in our DFT code (50 atoms): 13 s on one H100.", "HSE06 relaxation, with a search for lower states, in our DFT code, 8 runs (50 to 51 atoms): 161 to 1,446 s each on 8 vCPUs (AMD EPYC, Intel Xeon).", "HSE06 band edges of the host in our DFT code (10 atoms): 12 s on 16 vCPUs (AMD EPYC).", "HSE06 relaxation of the host's own cell in our DFT code (10 atoms): 47 s on 8 vCPUs (AMD EPYC).", "HSE06 band edges of the host in our DFT code (10 atoms): 24 s on 8 vCPUs (AMD EPYC).", "DD-RSH-CAM single point, with a search for lower states, in our DFT code, 2 runs (50 to 51 atoms): 145 to 219 s each on 8 vCPUs (AMD EPYC).", "DD-RSH-CAM relaxation, with a search for lower states, in our DFT code, 8 runs (50 to 51 atoms): 155 to 1,235 s each on 8 vCPUs (AMD EPYC, Intel Xeon).", "DD-RSH-CAM band edges of the host in our DFT code (10 atoms): 14 s on 16 vCPUs (AMD EPYC).", "DD-RSH-CAM relaxation of the host's own cell in our DFT code (10 atoms): 58 s on 8 vCPUs (AMD EPYC).", "DD-RSH-CAM band edges of the host in our DFT code (10 atoms): 74 s on 8 vCPUs (Intel Xeon).", "HSE06 single point, with a search for lower states, in our DFT code (51 atoms): 284 s on 8 vCPUs (Intel Xeon).", "HSE06 single point of a reference in our DFT code (2 atoms): 28 s on 8 vCPUs (AMD EPYC).", "r²SCAN+rVV10 single point, with a search for lower states, in our DFT code, 3 runs (50 to 51 atoms): 57 to 128 s each on 8 vCPUs (AMD EPYC, Intel Xeon).", "r²SCAN+rVV10 single point of a reference in our DFT code (2 atoms): 8 s on 8 vCPUs (Intel Xeon)."]}